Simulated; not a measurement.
{"material": "amorphous Si₈₀Mg₂₀ oxynitride with 80% N", "family": "silicate glasses and oxynitrides", "design": {"base": "Si", "second": "Mg", "second_percent": 20, "third": null, "third_percent": 0, "fourth": null, "fourth_percent": 0, "nitrogen": 80}, "nominal_atomic_percent": {"Mg": 8.75, "N": 45.0, "O": 11.25, "Si": 35.0}, "method": "One cell of this glass, which learned potentials quenched from the melt and DFT then relaxed. One cell's values scatter about the glass's. Springs kept the hot anions from pairing. So fast a quench leaves more disorder than a real glass has, and the composition may really crystallise or unmix. VASP then calculated the cells in r²SCAN+rVV10 at one k-point, without spin. A cell counts as relaxed if no force is over 0.15 eV/Å. A learned potential proposes how the ions follow a strain or a field, and directions in which it slides are pinned. That can leave one cell's modulus a fifth too high. The moduli are Voigt's averages, an upper bound. Neighbours are counted within 1.32 times the cation's usual distance to its three nearest anions, and their means are over the cations. The mean bond length averages each kind of bond's median. The formation energy is from the elements' crystals and molecules, whose runs had their own cutoff and k-meshes, with no correction. The electrons' responses are plain r²SCAN's. The spectrum is of independent electrons on a finer mesh, with the empty bands raised by HSE06's shift. Tauc's line is fitted where α is 30,000 to 200,000 per cm, and no gap is given where it ends well below the cells' lowest transitions. The index is at 633 nm, from ε∞ in a finite field, with that spectrum's dispersion.", "check_against_measurements": {"summary": "Against measurements on dense films and bulk glasses of oxides and oxynitrides, this method's mean error, and its root-mean-square error in a change, were: density 1% low and 5% (45 cases); Young's modulus 18% low and 21% (29 cases); index 1% high and 3% (34 cases); dielectric constant κ 3% low and 37% (76 cases); Tauc gap 13% low and 23% (31 cases, and 1 with no value). Over amorphous materials of all sorts, they were 1% high and 2% for 50 bond lengths, and 1% high and 13% for 53 coordination numbers. No formation energy or thermal conductivity was compared.", "properties": {"density": {"bar": "met", "least_change_taken_as_resolved": "12%"}, "Young's modulus": {"bar": "missed, with an error in a change of 21% (23% among films), against a bar of 11% and 64% for predicting no change", "least_change_taken_as_resolved": "26%"}, "refractive index": {"bar": "missed, with an error in a change of 4.1% among films, against a bar of 3.5% and 19% for predicting no change", "least_change_taken_as_resolved": "7%"}, "dielectric constant κ": {"bar": "missed, with an error in a change of 37% (45% among films), against a bar of 15% and 90% for predicting no change", "least_change_taken_as_resolved": "45%"}, "Tauc gap": {"bar": "missed, with an error in a change of 23%, against a bar of 9% and 39% for predicting no change", "least_change_taken_as_resolved": "26%"}, "mean bond length": {"bar": "missed, with an error in a change of 2.7% among films, against a bar of 2% and 22% for predicting no change", "least_change_taken_as_resolved": "4%"}, "mean coordination number": {"bar": "missed, with an error in a change of 13% (15% among films), against a bar of 10% and 69% for predicting no change", "least_change_taken_as_resolved": "17%"}}}, "atoms_in_the_cell": {"Mg": 9, "N": 46, "O": 12, "Si": 36}, "density_g_per_cm3": 3.0, "youngs_modulus_gpa": 220.518, "mean_coordination": 4.178, "mean_bond_length_angstrom": 1.817, "formation_energy_ev_per_atom": -1.495, "static_dielectric_constant": 8.927, "refractive_index": 1.944, "tauc_gap_ev": 4.848, "bulk_modulus_gpa": 143.089, "shear_modulus_gpa": 88.693, "electronic_dielectric_constant": 3.684, "hse06_gap_between_levels_at_gamma_ev": 4.455, "failures": [], "structure_from_the_learned_potential": {"cubic_cell_side_angstrom": 10.464, "positions_angstrom": {"Mg": [[6.362, 0.299, 1.035], [1.58, 3.007, 10.017], [0.119, 4.492, 8.162], [6.884, 9.633, 8.006], [0.705, 3.351, 2.412], [0.853, 1.859, 6.967], [8.621, 0.074, 5.881], [9.154, 5.895, 3.563], [2.066, 4.861, 5.094]], "N": [[7.345, 2.714, 9.208], [9.505, 3.025, 7.028], [4.43, 1.421, 5.385], [0.205, 5.47, 5.725], [7.352, 5.451, 2.522], [1.825, 8.043, 8.735], [7.61, 4.917, 7.61], [1.866, 1.387, 0.694], [2.48, 9.866, 6.467], [3.17, 6.566, 5.116], [8.292, 10.015, 2.045], [0.403, 9.337, 1.451], [5.578, 0.294, 2.983], [9.759, 7.999, 3.679], [8.239, 4.335, 4.923], [4.631, 5.018, 2.188], [5.936, 6.882, 0.607], [4.518, 9.058, 4.928], [6.893, 8.301, 3.739], [9.631, 0.81, 10.348], [0.486, 3.114, 4.583], [0.504, 6.143, 10.36], [8.534, 7.654, 1.407], [4.546, 8.434, 9.266], [10.272, 1.442, 2.498], [6.022, 3.068, 3.745], [9.907, 3.518, 10.113], [4.322, 7.905, 2.723], [7.051, 7.476, 8.51], [2.121, 4.302, 1.285], [7.693, 2.132, 1.343], [6.755, 2.617, 6.352], [9.686, 8.764, 9.582], [5.957, 6.372, 5.738], [3.988, 4.19, 6.041], [0.17, 0.372, 5.324], [8.37, 6.889, 5.706], [9.783, 6.519, 8.075], [3.245, 6.606, 0.304], [1.871, 8.854, 3.968], [4.397, 2.745, 0.277], [3.625, 2.25, 2.6], [3.763, 5.918, 7.939], [4.699, 3.0, 8.074], [1.883, 3.517, 8.056], [8.438, 1.566, 4.224]], "O": [[8.529, 0.226, 7.861], [5.665, 0.836, 9.418], [0.29, 8.324, 6.286], [0.614, 0.122, 8.123], [1.45, 6.849, 2.34], [9.909, 4.854, 2.03], [2.924, 0.155, 8.947], [4.958, 10.197, 7.481], [4.239, 10.427, 0.606], [6.845, 9.362, 10.207], [7.174, 9.261, 6.13], [8.268, 5.645, 10.283]], "Si": [[9.849, 3.981, 5.595], [1.163, 9.451, 5.401], [4.855, 1.659, 3.667], [8.607, 2.344, 10.39], [7.397, 2.829, 4.767], [7.443, 6.425, 1.172], [3.359, 7.191, 9.118], [5.402, 9.151, 3.449], [6.094, 4.467, 2.801], [3.497, 1.34, 1.059], [0.268, 7.44, 9.221], [6.114, 7.974, 9.785], [0.728, 8.285, 2.812], [8.506, 1.204, 2.472], [3.355, 7.953, 4.206], [7.85, 3.203, 7.626], [5.002, 2.748, 6.394], [9.771, 4.995, 0.433], [4.321, 5.943, 6.173], [7.426, 5.5, 6.018], [3.414, 4.164, 7.78], [4.503, 6.705, 1.51], [0.505, 0.573, 1.142], [3.702, 3.712, 1.581], [4.431, 10.164, 9.292], [9.665, 10.333, 8.923], [5.553, 2.466, 9.432], [6.958, 7.85, 5.398], [1.98, 9.649, 8.078], [9.226, 9.098, 0.762], [4.146, 10.263, 6.069], [10.277, 1.571, 4.227], [1.826, 5.98, 0.999], [8.349, 8.524, 2.929], [9.964, 6.899, 6.332], [8.097, 6.24, 8.584]]}}, "structure_relaxed_by_dft": {"cubic_cell_side_angstrom": 10.458, "positions_angstrom": {"Mg": [[6.362, 0.311, 1.033], [1.578, 3.007, 10.018], [0.121, 4.488, 8.17], [6.889, 9.625, 7.992], [0.705, 3.353, 2.421], [0.855, 1.859, 6.965], [8.613, 0.079, 5.877], [9.162, 5.886, 3.577], [2.057, 4.846, 5.094]], "N": [[7.343, 2.716, 9.204], [9.505, 3.034, 7.027], [4.423, 1.414, 5.387], [0.192, 5.483, 5.685], [7.356, 5.44, 2.532], [1.829, 8.042, 8.737], [7.592, 4.913, 7.605], [1.873, 1.377, 0.682], [2.482, 9.854, 6.47], [3.149, 6.559, 5.105], [8.286, 10.004, 2.038], [0.408, 9.328, 1.445], [5.583, 0.3, 2.988], [9.748, 7.976, 3.67], [8.232, 4.327, 4.927], [4.625, 5.025, 2.195], [5.938, 6.858, 0.596], [4.517, 9.046, 4.931], [6.882, 8.291, 3.728], [9.627, 0.807, 10.345], [0.489, 3.111, 4.581], [0.503, 6.136, 10.347], [8.521, 7.649, 1.401], [4.545, 8.423, 9.272], [10.272, 1.437, 2.49], [6.011, 3.065, 3.754], [9.904, 3.508, 10.102], [4.318, 7.904, 2.719], [7.058, 7.479, 8.496], [2.111, 4.299, 1.287], [7.688, 2.128, 1.343], [6.753, 2.608, 6.35], [9.682, 8.758, 9.567], [5.941, 6.366, 5.725], [3.979, 4.182, 6.032], [0.175, 0.382, 5.331], [8.35, 6.889, 5.708], [9.781, 6.504, 8.06], [3.243, 6.594, 0.301], [1.866, 8.861, 3.964], [4.409, 2.752, 0.29], [3.612, 2.251, 2.606], [3.754, 5.918, 7.928], [4.705, 3.006, 8.07], [1.882, 3.516, 8.055], [8.439, 1.564, 4.217]], "O": [[8.528, 0.233, 7.851], [5.661, 0.846, 9.419], [0.279, 8.329, 6.287], [0.62, 0.13, 8.121], [1.453, 6.845, 2.342], [9.907, 4.847, 2.028], [2.937, 0.161, 8.943], [4.966, 10.186, 7.482], [4.25, 10.423, 0.617], [6.836, 9.36, 10.2], [7.165, 9.266, 6.112], [8.265, 5.636, 10.276]], "Si": [[9.845, 3.982, 5.59], [1.163, 9.452, 5.402], [4.843, 1.657, 3.669], [8.602, 2.341, 10.384], [7.389, 2.82, 4.764], [7.442, 6.412, 1.18], [3.359, 7.185, 9.115], [5.395, 9.147, 3.45], [6.085, 4.479, 2.827], [3.499, 1.341, 1.062], [0.27, 7.434, 9.207], [6.119, 7.962, 9.774], [0.725, 8.281, 2.808], [8.501, 1.195, 2.469], [3.345, 7.95, 4.201], [7.846, 3.202, 7.619], [5.0, 2.741, 6.391], [9.768, 4.985, 0.428], [4.303, 5.941, 6.16], [7.409, 5.496, 6.012], [3.414, 4.163, 7.776], [4.503, 6.703, 1.503], [0.515, 0.565, 1.134], [3.694, 3.718, 1.589], [4.441, 10.153, 9.297], [9.662, 10.329, 8.917], [5.555, 2.474, 9.43], [6.936, 7.847, 5.387], [1.988, 9.648, 8.084], [9.217, 9.09, 0.754], [4.144, 10.257, 6.071], [10.275, 1.569, 4.22], [1.821, 5.975, 0.999], [8.338, 8.516, 2.925], [9.95, 6.899, 6.316], [8.092, 6.234, 8.569]]}}, "run_times": ["melt and quench on the learned potential PET-MAD-S 1.6 (with VASP's single points, to correct its pressure), 6 runs (98 to 103 atoms): 8,629 to 11,036 s each on 4 vCPUs (AMD EPYC).", "r²SCAN+rVV10 relaxation in VASP, 6 runs (98 to 103 atoms): 197 to 408 s each on 16 vCPUs (AMD EPYC, Intel Xeon).", "r²SCAN response to a field in VASP, 4 runs (98 to 103 atoms): 571 to 985 s each on 16 vCPUs (AMD EPYC).", "r²SCAN+rVV10 force constants in VASP, 4 runs (98 to 103 atoms): 360 to 724 s each on 16 vCPUs (AMD EPYC, Intel Xeon).", "r²SCAN+rVV10 elastic constants in VASP, 6 runs (98 to 103 atoms): 532 to 860 s each on 16 vCPUs (AMD EPYC, Intel Xeon).", "HSE06 levels in VASP, 4 runs (98 to 103 atoms): 72 to 166 s each on 16 vCPUs (AMD EPYC, Intel Xeon).", "r²SCAN optical spectrum in VASP, 4 runs (98 to 103 atoms): 332 to 586 s each on 16 vCPUs (AMD EPYC, Intel Xeon)."]}